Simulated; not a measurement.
{"material": "ZnO with Cd on 25% of the cation sites, as a (0001) film at -3% biaxial strain", "series": ["ZnO with 12 X on cation sites, in a cell of 48 formula units, as a film at -3% strain: the element X changes", "ZnO with n Cd on cation sites, in a cell of 48 formula units, as a film at -3% strain: the number n changes", "ZnO with 12 Cd on cation sites, in a cell of 48 formula units, as a film: the strain changes"], "method": "Plane-wave PAW DFT in our DFT code, with static nuclei, in a neutral periodic cell of 48 formula units, Zn36Cd12O48. Structures were searched with the learned potential PET-MAD, which also proposed the steps, and relaxed on r²SCAN+rVV10's forces at the k-point (¼, ¼, ¼). Values in r²SCAN, PBEsol and LDA are each relaxed again in that functional, on its own lattice, and HSE06's are single points on the r²SCAN+rVV10 structures. Energies, gaps and charges are taken on four k-points that include Γ, after a search for lower electronic states, which also tries spin in the main method, and in the others if the gap is narrow. A gap is between the last filled and the first empty level there, a defect's included. The smooth cutoff is centred at 570 eV, or 510 eV in HSE06. The film is a bulk cell with no surfaces, whose plane is held at this strain from the same composition's stress-free wurtzite phase (positive is tensile). Its height is free. The cations are in one fixed quasi-random arrangement. Coordinations are Hoppe's effective ones, with their weighted bond lengths. The layered structure is the wurtzite's own cell, relaxed with each column's mean buckling held at zero, so it needn't be a minimum. Two cells' levels are lined up by the mean electrostatic potential at their O atoms. There is no vibrational, surface or interface energy.", "known_errors": ["The checks against measurements give mean differences, for r²SCAN+rVV10 unless another method is named. Our marks were set beforehand. A value's is in brackets, and changes between compositions or stresses have to be within 50% of their size, with 80% going the right way.", "The lattice constant a, against AlScN and GaScN films: 0.8% off on 13 values (mark 1%); the changes are 31% off; 9 of 9 go the right way. This met our marks.", "The ratio c/a, against AlScN, AlBN, GaScN and ZnMgO films: 0.9% off on 20 values (mark 1.5%); the changes are 33% off; 12 of 12 go the right way. This met our marks.", "The HSE06 gap, against AlScN, AlBN, AlYN and ZnMgO films: 12% off on 13 values (mark 10%); the changes are 39% off; 7 of 8 go the right way. This missed our marks.", "The dopant's share past which rock salt is lower than wurtzite, against where it first appears in films: 33% off on 4 values (mark 25%). This missed our marks. It's 49% against 35 to 40% in AlScN, 37% against 58% in ZnMgO, and 19% against 30% in AlCrN.", "Other dopants weren't checked, nor the effects of vacancies or strain.", "VASP's r²SCAN+rVV10 differs by 1% on 7 energies (of 339 meV per formula unit on average).", "In undoped crystals, on 33 energies (of 350 meV per formula unit on average), the differences from the RPA are 3% for r²SCAN+rVV10, 5% for r²SCAN, 9% for PBEsol, 6% for LDA and 4% for HSE06.", "A doped cell's stress-free phases are searched twice, the second time harder. So a lower form may remain.", "Another quasi-random arrangement of the dopants changed 36 energies between phases by 5% on average, and 27 meV per formula unit at most."], "energy_over_the_wurtzite_phase_meV_per_formula_unit": {"layered hexagonal (held flat)": {"r²SCAN+rVV10": 343.3, "r²SCAN": 330.4, "PBEsol": 314.5, "LDA": 343.0, "HSE06": 347.5, "methods_agree_on_the_sign": "yes"}}, "lowest_of_these": {"r²SCAN+rVV10": "wurtzite", "r²SCAN": "wurtzite", "PBEsol": "wurtzite", "LDA": "wurtzite", "HSE06": "wurtzite"}, "changes": {"from": "ZnO with Cd on 25% of the cation sites, as a (0001) film at 0% biaxial strain", "the layered hexagonal (held flat) phase's energy over the wurtzite phase's, in meV per formula unit": {"r²SCAN+rVV10": 126.1, "r²SCAN": 103.7, "PBEsol": 89.2, "LDA": 101.0, "HSE06": 60.3, "methods_agree_on_the_sign": "yes"}, "the wurtzite phase's gap, in eV": {"r²SCAN+rVV10": -0.06, "r²SCAN": -0.06, "PBEsol": -0.06, "LDA": -0.06, "HSE06": -0.06, "methods_agree_on_the_sign": "yes"}, "the wurtzite phase's last filled and first empty levels, in eV": {"HSE06": [0.1, 0.04]}}, "phases": {"wurtzite": {"search": "PET-MAD relaxed 17 starts, of which 17 kept this phase, and r²SCAN+rVV10 refined 1.", "r²SCAN+rVV10": {"a_A": 3.22, "c_A": 5.486, "c_over_a": 1.704, "mean_u": 0.3651, "least_and_most_buckling_of_a_column_A": [0.57, 0.81], "volume_per_cation_site_A3": 24.63, "by_element": {"Zn": {"coordination": 4.0, "bond_A": 1.956, "bader_charge_e": 1.28}, "Cd": {"coordination": 4.0, "bond_A": 2.16, "bader_charge_e": 1.21}, "O": {"coordination": 3.8, "bond_A": 1.987, "bader_charge_e": -1.26}}, "mean_stress_in_the_plane_GPa": -5.4}, "r²SCAN": {"a_A": 3.23, "c_A": 5.499}, "PBEsol": {"a_A": 3.221, "c_A": 5.501}, "LDA": {"a_A": 3.18, "c_A": 5.44}, "gap_eV": {"r²SCAN+rVV10": 0.7, "r²SCAN": 0.75, "PBEsol": 0.25, "LDA": 0.3, "HSE06": 1.94}}, "layered hexagonal (held flat)": {"r²SCAN+rVV10": {"a_A": 3.22, "c_A": 5.647, "c_over_a": 1.754, "mean_u": 0.5, "least_and_most_buckling_of_a_column_A": [0.0, 0.0], "volume_per_cation_site_A3": 25.35, "by_element": {"Zn": {"coordination": 3.4, "bond_A": 1.896, "bader_charge_e": 1.26}, "Cd": {"coordination": 4.2, "bond_A": 2.18, "bader_charge_e": 1.23}, "O": {"coordination": 3.2, "bond_A": 1.936, "bader_charge_e": -1.25}}, "mean_stress_in_the_plane_GPa": -10.0}, "r²SCAN": {"a_A": 3.23, "c_A": 5.74}, "PBEsol": {"a_A": 3.221, "c_A": 5.771}, "LDA": {"a_A": 3.18, "c_A": 5.641}, "gap_eV": {"r²SCAN+rVV10": 0.77, "r²SCAN": 0.81, "PBEsol": 0.39, "LDA": 0.42, "HSE06": 1.97}, "last_filled_and_first_empty_levels'_shifts_from_the_wurtzite_phase_eV": {"HSE06": [-0.06, -0.04]}}}, "r²SCAN+rVV10_structure_of_the_wurtzite_phase": {"cell_A": [[9.66, 0.0, 0.0], [0.0, 11.154, 0.0], [0.0, 0.0, 10.972]], "fractional_positions": {"Zn": "0.9980 0.0051 0.9955; 0.1574 0.2523 0.0037; 0.9970 0.1638 0.2471; 0.1608 0.4146 0.2442; 0.9920 0.0040 0.4993; 0.1524 0.2541 0.4962; 0.9951 0.1671 0.7500; 0.1547 0.4129 0.7555; 0.9962 0.4974 0.9946; 0.9988 0.6678 0.2533; 0.1585 0.9240 0.2554; 0.9960 0.5016 0.5047; 0.1557 0.7531 0.4969; 0.9926 0.6645 0.7424; 0.1560 0.9176 0.7433; 0.3250 0.1757 0.2565; 0.5043 0.4141 0.2507; 0.5077 0.2501 0.4880; 0.3279 0.4935 0.0044; 0.5056 0.7451 0.9921; 0.5033 0.9229 0.2557; 0.5067 0.7516 0.5063; 0.5085 0.9155 0.7433; 0.8351 0.2500 0.9926; 0.6753 0.1627 0.2595; 0.6755 0.9971 0.4982; 0.8352 0.2482 0.5047; 0.6735 0.1610 0.7383; 0.8377 0.4150 0.7496; 0.6723 0.5045 0.9949; 0.8364 0.7490 0.9929; 0.8433 0.9169 0.2500; 0.6720 0.5014 0.5069; 0.8356 0.7517 0.5010; 0.6765 0.6701 0.7499; 0.8385 0.9164 0.7444", "Cd": "0.1515 0.7499 0.0045; 0.3329 0.9934 0.0126; 0.5108 0.2502 0.0160; 0.3338 0.0025 0.4942; 0.3279 0.1664 0.7493; 0.5075 0.4104 0.7522; 0.3399 0.6660 0.2514; 0.3282 0.4937 0.4967; 0.3280 0.6731 0.7531; 0.6733 0.9953 0.0036; 0.8383 0.4132 0.2533; 0.6707 0.6737 0.2511", "O": "0.0007 0.0030 0.1756; 0.1598 0.2489 0.1832; 0.9939 0.1656 0.4269; 0.1432 0.4136 0.4210; 0.9965 0.0067 0.6775; 0.1473 0.2559 0.6744; 0.9997 0.1687 0.9291; 0.1626 0.4152 0.9350; 0.0115 0.5108 0.1724; 0.1564 0.7607 0.1992; 0.9948 0.6631 0.4322; 0.1470 0.9156 0.4318; 0.9989 0.4998 0.6826; 0.1460 0.7562 0.6753; 0.9843 0.6540 0.9190; 0.1536 0.9243 0.9197; 0.3314 0.0056 0.2113; 0.5042 0.2431 0.2114; 0.3271 0.1886 0.4350; 0.5189 0.4162 0.4291; 0.3330 0.9815 0.6899; 0.5133 0.2372 0.6649; 0.3226 0.1754 0.9446; 0.5011 0.4293 0.9455; 0.3337 0.4826 0.1847; 0.5018 0.7717 0.1677; 0.3329 0.6832 0.4492; 0.5178 0.9105 0.4318; 0.3173 0.4896 0.6914; 0.5161 0.7510 0.6825; 0.3387 0.6588 0.9506; 0.5009 0.9046 0.9195; 0.6732 0.9990 0.1994; 0.8314 0.2354 0.1716; 0.6745 0.1627 0.4372; 0.8332 0.4138 0.4488; 0.6732 0.9961 0.6780; 0.8347 0.2519 0.6828; 0.6788 0.1696 0.9152; 0.8321 0.4145 0.9307; 0.6577 0.4960 0.1720; 0.8506 0.7588 0.1712; 0.6698 0.6657 0.4467; 0.8366 0.9131 0.4294; 0.6839 0.5081 0.6837; 0.8349 0.7541 0.6787; 0.6720 0.6676 0.9298; 0.8503 0.9090 0.9217"}}, "run_times": ["one phase's search with PET-MAD, and its r²SCAN+rVV10 relaxations in our DFT code, 2 runs (96 atoms): 112 to 155 s each on 4 vCPUs (AMD EPYC).", "one phase's r²SCAN+rVV10 relaxations in our DFT code as a clamped film, with starts and steps from PET-MAD (96 atoms): 172 s on 8 vCPUs (Intel Xeon).", "one route's r²SCAN+rVV10 relaxations and elastic bands in our DFT code, with starts and steps from PET-MAD (96 atoms): 1,496 s on 8 vCPUs (AMD EPYC 9755).", "r²SCAN+rVV10 single points in our DFT code, with a search for lower electronic states and Bader charges (96 atoms): 837 s on 8 vCPUs (AMD EPYC 9755).", "the phases, bands and saddle relaxed again in r²SCAN, in our DFT code, with steps from PET-MAD (96 atoms): 836 s on 8 vCPUs (AMD EPYC 9755).", "r²SCAN single points in our DFT code, with a search for lower electronic states (96 atoms): 120 s on 8 vCPUs (AMD EPYC 9755).", "the phases, bands and saddle relaxed again in PBEsol, in our DFT code, with steps from PET-MAD (96 atoms): 851 s on 8 vCPUs (AMD EPYC 9755).", "PBEsol single points in our DFT code, with a search for lower electronic states (96 atoms): 600 s on 8 vCPUs (AMD EPYC 9755).", "the phases, bands and saddle relaxed again in LDA, in our DFT code, with steps from PET-MAD (96 atoms): 1,180 s on 8 vCPUs (AMD EPYC 9755).", "LDA single points in our DFT code, with a search for lower electronic states (96 atoms): 640 s on 8 vCPUs (AMD EPYC 9755).", "HSE06 single points in our DFT code, with a search for lower electronic states (96 atoms): 101 s on one H100."]}